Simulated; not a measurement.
{"formula": "Sr2Mg6Si3", "space_group": "P-62m", "property": "optical response and colour of a metal", "method": {"name": "r²SCAN", "program": "dft", "known_error": "In our tests on 21 metals, its reflectance near 633 nm missed the measured one by 4 percentage points in the median, but by 19 to 28 in copper, TiN and AuAl₂, and in an earlier test by 38 in VN."}, "notes": ["The spectrum is that of independent particles, without local fields or spin–orbit coupling. The free electrons' damping isn't calculated, but taken as 0.1 eV. The transitions between bands are smeared by 0.1 eV, and their lifetimes, which would smooth peaks and dips, are left out.", "A reflectance is a flat surface's at normal incidence, and the colour is that of its mirror reflection in daylight. They and ε are means over polarisations. The film is free-standing and has that mean ε, and the sunlight is AM1.5G. The sphere is far smaller than the wavelength, and a value for a range is a mean over photon energy. The dip is the lowest clear local minimum from 390 to 750 nm, and its place is only rough.", "The lowest plasmon is taken as the first energy at which ε₁ rises through zero with an ε₂ under 2, or under 5 if that zero is sharp. The strongest peak of energy loss can lie far higher. Over 8 eV ε₁ often grazes zero, so the plasmon can be many eV wide, and another zero could have counted. Its energy hasn't been tested against measurement."], "structure": {"cell": {"a": 8.293, "c": 4.524}, "sites": [["Sr", "2c", "1/3", "2/3", 0], ["Mg", "3f", 0.2059, 0, 0], ["Mg", "3g", 0.7017, 0, 0.5], ["Si", "3g", 0.3709, 0, 0.5]], "relaxed_in": "r²SCAN", "starting_structure": "a calculated one from the Alexandria database"}, "values": {"unscreened_plasma_energy_of_free_electrons_eV": 2.42, "least_unscreened_plasma_energy_over_polarisations_eV": 1.83, "polarisation_of_plasmon_and_onset": "along c", "lowest_plasmon_eV": 12.16, "interband_onset_eV": null, "reflectance_percent": {"450 nm": 50, "550 nm": 49, "633 nm": 46, "650 nm": 46}, "permittivity_at_633_nm": {"ε1": 10, "ε2": 17}, "dip_in_reflectance": {"wavelength_nm": 740, "reflectance_percent": 43}, "interband_ε2": {"0.5 eV": 32, "0.75 eV": 17, "1 eV": 6.7, "1.25 eV": 12, "1.5 eV": 20, "2 eV": 17, "3 eV": 18, "5 eV": 4.0}, "colour_CIELAB": {"L*": 76, "a*": -4, "b*": -2, "C*": 5}, "sunlight_absorbed_by_an_opaque_piece_percent": 52, "daylight_through_a_10_nm_film_percent": 21, "width_of_hyperbolic_range_eV": 0.0, "absorption_of_a_small_sphere_in_water_um2_per_um3": {"400 to 700 nm": 12, "700 to 1350 nm": 4.5}, "mean_interband_ε2_from_800_to_2500_nm": 16}, "ground_state": {"method": "r²SCAN", "program": "dft", "energy_above_hull_meV_per_atom": 60, "magnetic_order": "none"}, "notes_on_the_results": {"notes": ["The free electrons' plasma energy is 2.42 eV (1.8 across c and 3.3 along c). The plasmon is given for light polarised along c, where the crystal conducts best. That polarisation's ε₁ first rises through zero at 0.83 eV, but with an ε₂ of 7.0 that is too damped to count as a plasmon. The lowest zero that is sharp, or has little loss, is the plasmon at 12.16 eV.", "Up to 8 eV, the mean ε₂ of the transitions between bands has local peaks of 34 at 0.5 eV, 21 at 1.5 eV and 25 at 2.4 eV. For light polarised along c, the ε₂ of the transitions between bands is already over 1 at 0.3 eV, the lowest energy that is looked at, so no onset is given. A clear window, in which it stays under 1 just above the plasmon, is looked for only where the plasmon lies under 5 eV.", "Between 0.5 and 5 eV, a small sphere of it in water absorbs with its most prominent peak at 0.84 eV, where its cross-section for each volume is 7.3 μm² per μm³ and ε is 0.70 + 6.8i for the polarisation that absorbs most. By 5 eV that cross-section has risen further, to 124. The sphere's plasmon needs ε₁ near −3.5 and a small ε₂.", "From 2.44 eV to 2.79 eV, ε₁ is negative for one polarisation and positive for another, and that is the widest of several such stretches. But to count as hyperbolic it has to be larger in size than ε₂ in both, and no such range is 0.05 eV wide. Within that stretch it comes nearest at 2.56 eV, where ε is −4.4 + 20i across c and 5.1 + 19i along c."]}, "run_times": {"this_property": ["r²SCAN single point with independent-particle optics (11 atoms, 270 k-points, 132 bands, k·p interpolation between the k-points): 1.7 min on 4 vCPUs (AMD EPYC)."]}}